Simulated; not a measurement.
{"formula": "Pt5AgSi", "space_group": "P4/mmm", "property": "orbital make-up of the electronic states", "method": {"name": "r²SCAN, with Löwdin's projections of the states", "program": "our DFT code", "known_error": "In our tests on 61 crystals, our DFT code and VASP agreed within 0.05 eV on a centre and 1 point on a share nine times in ten, but another choice of orbitals often changes a share by 10 to 60% of itself, and typically moves a centre by 0.1 eV, or by 0.3 for an early metal's d and 0.7 for a metal's p."}, "notes": ["Our DFT code projects the states on free atoms' orbitals, made orthogonal by Löwdin's method, and our own script averages over energy, so counts and shares are approximate.", "A shell's centre is the mean energy of the middle 80% of its filled states, over all its element's atoms, and its marks are the means around their 10% and 90% points. Its count includes its share of the bonds, so a formally empty shell has one too.", "Energies are from the Fermi level, and states are counted down to −12 eV, or −17 for Si 3p. A shell may have gaps between its marks, so its centre is a mean and needn't be a level. Weight in a distant band can pull a mark far out, and the centre too.", "Densities of states are of both spins, and are converged to about 5%, except beside narrow peaks and in dips. Those at the Fermi level are averaged over about 0.1 eV, so beside a steep edge they take in its tail.", "The rest of the states lies in shells that aren't named, such as most elements' outer s, or in no orbital, as between the atoms. Most metals' empty p shells aren't projected on, so their neighbours' counts and shares take in part of that weight.", "These states are calculated without spin–orbit coupling, which would split Pt 5d."], "values": {"filled_shells": {"Pt 5d": {"electrons_per_atom": 9.0, "centre_eV": -3.12, "lower_mark_eV": -5.8, "upper_mark_eV": -0.8}, "Ag 4d": {"electrons_per_atom": 9.8, "centre_eV": -4.37, "lower_mark_eV": -5.8, "upper_mark_eV": -1.8}, "Si 3p": {"electrons_per_atom": 2.7, "centre_eV": -5.34, "lower_mark_eV": -7.4, "upper_mark_eV": -1.5}}, "states_at_the_fermi_level_per_eV_per_atom": 0.73, "mean_states_per_eV_per_atom_in_ranges_from_the_fermi_level": {"−1.5 to 0 eV": 1.15, "−0.3 to 0 eV": 0.81, "0 to 0.3 eV": 0.57, "0 to 1.5 eV": 0.31}, "shares_at_the_fermi_level_percent": {"Pt 5d": 73, "Si 3p": 7, "Ag 4d": 5, "the rest": 16}, "states_at_the_fermi_level_per_eV_per_atom_of_its_element": {"Pt 5d": 0.74, "Ag 4d": 0.24, "Si 3p": 0.34}}, "structure": {"cell": {"a": 3.925, "c": 7.103}, "sites": [["Pt", "1a", 0, 0, 0], ["Pt", "4i", 0, 0.5, 0.2958], ["Ag", "1c", 0.5, 0.5, 0], ["Si", "1b", 0, 0, 0.5]], "relaxed_in": "r²SCAN", "starting_structure": "a calculated one from the Materials Project"}, "ground_state": {"method": "r²SCAN", "program": "our DFT code", "energy_above_hull_meV_per_atom": 52, "magnetic_order": "none"}, "notes_on_the_results": {"notes": ["Within 1.5 eV of the Fermi level the density of states, per eV and atom and averaged over about 0.1 eV, is highest (1.71) at −1.45 eV. Within 1.5 eV of the Fermi level it is lowest (0.17) at +1.05 eV."]}, "run_times": {"this_property": ["Our DFT code, r²SCAN single point with density of states (7 atoms, 405 k-points, 2,890-point k-mesh for the density of states): 36 s on 4 vCPUs (AMD EPYC)."]}}